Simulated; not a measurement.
{"formula": "AsO2", "space_group": "P-1", "property": "spin–orbit splittings at the band edges", "method": {"name": "r²SCAN with spin–orbit coupling", "program": "dft", "known_error": "In our tests on 11 semiconductors with no atom heavier than tellurium, r²SCAN's split-off energies were typically 5% under the measured ones (in Carrier and Wei, arXiv:cond-mat/0403409), while its gaps are usually too narrow, and its spin splittings have had only one test against measurement (Sakano et al., arXiv:1205.3005)."}, "notes": ["The bands, and so the gap, were made self-consistent with spin–orbit coupling, with no atom moved.", "The crystal has an inversion, which with time reversal keeps every level twofold, so no band's spins are split.", "Coordinates of k are in the reciprocal axes of the conventional cell.", "The remaining notes are on the crystal's structure and ground state.", "The gap in r²SCAN+rVV10 is typically 20 to 30% too narrow, by our tests."], "structure": {"cell": {"a": 4.576, "b": 5.584, "c": 6.851, "alpha": 107.8, "beta": 105.63, "gamma": 94.79}, "sites": [["As", "2i", 0.0489, 0.1506, 0.2959], ["As", "2i", 0.4511, 0.507, 0.7943], ["O", "2i", 0.1939, 0.4294, 0.2391], ["O", "2i", 0.2454, 0.2274, 0.5808], ["O", "2i", 0.2846, 0.7229, 0.6703], ["O", "2i", 0.4291, 0.702, 0.0469]], "relaxed_in": "r²SCAN+rVV10", "starting_structure": "a calculated one from the Alexandria database"}, "values": {"r²SCAN_gap_without_the_coupling_eV": 3.73, "r²SCAN_gap_with_the_coupling_eV": 3.72, "valence_top_at": "near k = (0.2, 0.32, −0.31)", "conduction_bottom_at": "near k = (0.39, −0.02, 0.26)", "valence_spin_splitting_meV": 0, "valence_spin_splitting_coefficient_α_eV_Å": 0, "conduction_spin_splitting_meV": 0, "conduction_spin_splitting_coefficient_α_eV_Å": 0}, "ground_state": {"method": "r²SCAN+rVV10", "program": "dft", "energy_above_hull_meV_per_atom": 21, "magnetic_order": "none"}, "notes_on_the_results": {"notes": ["Without the coupling, neither edge is a threefold level that lies clear of the other bands, so no split-off energy is given.", "The remaining notes are on the crystal's structure and ground state.", "The crystal lies 21 meV per atom above another structure of this formula, a measured one (COD 9007637) in space group Pnma."]}, "run_times": {"this_property": ["r²SCAN single point (12 atoms, 60 k-points): 8 s on 4 vCPUs (AMD EPYC).", "r²SCAN single point (12 atoms, 240 k-points): 8 s on 16 vCPUs (AMD EPYC).", "r²SCAN single point with band energies (12 atoms, 60 k-points, bands at 216 k-points): 9 s on 16 vCPUs (AMD EPYC).", "r²SCAN single point with band energies, 2 runs (12 atoms, 60 k-points): 8 s (bands at 15 k-points) and 11 s (bands at 46 k-points) on 4 vCPUs (AMD EPYC).", "r²SCAN+SOC single point with band energies (12 atoms, 60 k-points, with a search for the band edges over many further k-points): 11 s on 16 vCPUs (AMD EPYC).", "Together these used 9.3 vCPU-minutes."]}}